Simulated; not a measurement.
{"property": "adsorption energy", "adsorbate": "SiMe2(NMe2)2", "adsorbate_name": "bis(dimethylamino)dimethylsilane", "adsorbate_formula": "C6H18N2Si", "surface": "bare bixbyite In₂O₃(111)", "series": ["Adsorption of SiMe2(NMe2)2 on bare oxides, changing the oxide", "Adsorption of SiMe2(NMe2)2 on bixbyite In₂O₃(111), changing how the surface is ended"], "definition": "The energy of the slab with one adsorbate, less those of the relaxed clean slab and the free adsorbate, so that a negative one means binding. It has no zero-point, thermal or spin–orbit term.", "method": "Plane-wave PAW DFT, with a dipole correction and Gaussian smearing of 0.01 eV, extrapolated to none. r²SCAN+rVV10 relaxed the slabs at a cutoff of 570 eV with the Γ point. rev-vdW-DF2, RPBE-D3, HSE06-D3 and ωB97M-V are self-consistent single points on those structures, at 510 eV (570 for ωB97M-V). D3 is the dftd3 library's, with zero damping for RPBE and Becke–Johnson damping for HSE06. The free adsorbate is in a box, at Γ, relaxed from a conformer that the learned potential OrbMol chose. The DFT code's cutoffs are the middle of a smooth edge, and its single points have its search for lower electronic states. The slab's runs have no spin, and that with the adsorbate was tested for a magnetic state.", "slab": "The slab was cut from the bulk crystal, with 3 trilayers, of which the lowest is held. Its back is bare and relaxed. Its cell has 72 O and 48 In, and one adsorbate on one side, which is 0.56 per nm².", "search": "The learned potential PET-MAD with D3 and another learned potential proposed poses from 240 starts and 48 further moves. DFT took a few steps in 10 trials, and went on to relax 3. The search was for the whole molecule, and didn't look for its reactions, whose products may lie much lower. Starts were put in contact, so a barrier may lie between the gas and a structure here.", "known_errors": "Against 25 measured energies of small molecules on bare MgO, TiO₂ and ZnO, r²SCAN+rVV10 passed our check. It missed them by 0.12 eV on average (20% of their mean), always binding too strongly, and changes between like cases by 0.08 eV (23%). The other methods' errors in the energies were 9% in rev-vdW-DF2, 17% in RPBE-D3, 24% in HSE06-D3 and 19% in ωB97M-V. None of those adsorbates had Si, so this case counts as unchecked. In 76 adsorptions of molecules on silicon and, less often, its oxide and nitride, mostly weak ones, the mean differences from our values corrected to CCSD(T) were 8% (0.05 eV) for r²SCAN+rVV10, 10% for rev-vdW-DF2, 12% for ωB97M-V, 15% for RPBE-D3 and 17% for HSE06-D3. In 70 random cases, two searches that were at least as thorough as this one differed by over 0.05 eV in five (by up to 1.2 eV, or about 50%), and in a sixth only one of them found a minimum with the molecule whole. So a lower structure is missed in a few per cent or more. In 25 cases, 1.3 to 2 times the area moved the energy by 0.02 eV on average (1%), and 0.19 at most. In 27 cases on nine crystalline faces, a slab half as thick again moved it by 0.01 eV on average (1%) and 0.08 at most, but on rutile TiO₂(110) the thickness moved it by up to 0.3 eV (12%).", "adsorption_energy_eV": {"r²SCAN+rVV10": -1.86, "rev-vdW-DF2": -1.41, "RPBE-D3": -1.35, "HSE06-D3": -1.82, "ωB97M-V": -1.95}, "agreement": "The 5 functionals agree on the sign. They span 0.60 eV, or 32% of r²SCAN+rVV10's value.", "log10_of_the_desorption_rate_per_s": {"about": "Only an estimate, which takes the binding energy for the barrier. Its prefactor of 1e16 per second is assumed, and could be off by two or three powers of ten. Each 0.1 eV of error in the energy is about another, and r²SCAN+rVV10 mostly binds too strongly, so the true rate is probably higher, and may lie outside the range. A reaction may come first.", "150 °C": {"r²SCAN+rVV10": -6, "range_over_the_functionals": [-7, 0]}, "300 °C": {"r²SCAN+rVV10": 0, "range_over_the_functionals": [-1, 4]}}, "in_r²SCAN+rVV10": {"geometry": {"about": "A bond here is a distance within 0.4 Å of the sum of two covalent radii, or 0.3 Å with H.", "binding": "2 of its N are each bonded to 1 In of the surface.", "bonds_to_the_surface": {"adsorbate N (which had bonds to 2 C and 1 Si) to surface In (which had bonds to 5 O)": {"ang": [2.42, 2.45], "bond_index_ICOBI": [0.3, 0.29]}}, "height_of_its_lowest_N_over_the_outermost_O_ang": 1.15, "its_most_changed_bonds_free_and_adsorbed_ang": {"Si–N": [[1.724, 1.827], [1.724, 1.812]], "C–N": [[1.445, 1.486], [1.448, 1.487], [1.448, 1.478], [1.445, 1.473]], "Si–C": [[1.871, 1.853], [1.871, 1.881]]}, "largest_move_in_the_slab_but_for_H_ang": {"In": 0.13}, "shortest_distance_to_its_periodic_images_ang": 7.64}, "parts_of_the_energy_eV": {"straining_the_slab": 0.26, "straining_the_adsorbate": 0.82, "joining_the_two_in_those_shapes": -2.94}, "rVV10's_term_within_the_whole_eV": -0.81, "bader_charges_e": {"net_on_the_adsorbate's_atoms": 0.15, "at_its_closest_bonds_before_and_after": {"adsorbate N (which had bonds to 2 C and 1 Si)": [-1.53, -1.43], "surface In (which had bonds to 5 O)": [1.89, 1.92]}}, "dipole_of_the_free_adsorbate_debye": 0.06, "shift_of_the_vacuum_level_on_adsorption_eV": -0.9, "other_relaxed_structures": [{"binding": "1 of its N is bonded to 1 In of the surface.", "closest_bonds": ["adsorbate N (which had bonds to 2 C and 1 Si) to surface In (which had bonds to 5 O), 2.48 Å"], "energy_from_the_same_zero_eV": -1.74}, {"binding": "Its N is near enough to the surface's In for a long or partial bond.", "closest_bonds": ["adsorbate N (which had bonds to 2 C and 1 Si) to surface In (which had bonds to 5 O), 2.58 Å"], "energy_from_the_same_zero_eV": -1.62}], "structure": {"about": "In Å, from the slab's nearest atom, with z along the outward normal.", "cell_ang": [[14.324, 0.0, 0.0], [-7.162, 12.405, 0.0], [0.0, 0.0, 29.0]], "adsorbate": ["Si 4.32 -0.34 1.99", "C 4.81 -0.95 3.70", "H 5.10 -0.10 4.33", "H 3.95 -1.41 4.19", "H 5.63 -1.67 3.73", "C 3.03 0.96 2.25", "H 3.22 1.46 3.20", "H 2.02 0.53 2.31", "H 3.00 1.71 1.46", "C 4.47 -3.10 1.56", "N 3.76 -1.87 1.16", "C 2.32 -2.08 1.45", "H 4.05 -3.95 1.01", "H 5.53 -3.04 1.32", "H 4.37 -3.31 2.63", "H 1.99 -2.99 0.95", "H 1.72 -1.24 1.09", "H 2.13 -2.21 2.52", "C 7.00 -0.48 1.41", "N 5.82 0.40 1.30", "C 6.14 1.65 2.03", "H 6.78 -1.48 1.03", "H 7.34 -0.58 2.45", "H 7.84 -0.07 0.83", "H 5.35 2.39 1.88", "H 7.07 2.07 1.62", "H 6.30 1.47 3.10"], "nearest_atoms_of_the_slab": ["O 0.00 0.00 0.00", "O 1.94 2.91 -0.35", "In 3.68 -1.69 -1.26", "In 5.40 1.11 -1.01", "O 5.27 3.24 -0.47", "O 3.53 0.32 -0.59", "O 3.51 -3.81 -1.46", "In 7.54 -2.26 -1.38", "O 5.80 -1.12 -1.43", "In 9.36 1.26 -0.99", "O 3.52 -6.36 -0.48", "In 5.11 -5.31 -1.36", "In -0.26 -1.86 -1.00", "O 1.60 -1.27 -1.85", "O 8.95 -0.66 -1.86", "In 1.60 0.91 -1.16", "O 7.36 1.76 -1.59", "O 10.83 0.12 0.01", "In 1.84 -5.30 -1.14", "In 7.25 3.94 -0.87", "O 9.20 3.32 -0.34", "O 0.32 -3.87 -1.61", "O 6.99 -4.39 -1.36", "O 9.25 -3.11 -0.50", "In 3.46 4.27 -0.88"]}}, "orbital_levels_from_the_vacuum_eV": {"about": "A thin slab's edges differ from a thick crystal's, and may be those of either face. An empty level within 1.2 eV of the vacuum is left out.", "r²SCAN+rVV10": {"clean_slab_over_the_whole_zone": {"highest_filled": -6.5, "lowest_empty": -5.09}, "free_adsorbate": {"highest_filled": -4.92}, "with_the_adsorbate_on_the_mesh": {"highest_filled": -5.6, "lowest_empty": -4.15, "shares_of_those_on_the_adsorbate": [0.0, 0.03]}}, "HSE06": {"clean_slab_over_the_whole_zone": {"highest_filled": -7.18, "lowest_empty": -4.79}, "free_adsorbate": {"highest_filled": -5.62}, "with_the_adsorbate_on_the_mesh": {"highest_filled": -6.31, "lowest_empty": -3.87, "shares_of_those_on_the_adsorbate": [0.0, 0.03]}}}, "runs_below": "They are those on the slab with its adsorbate, and any that ran out of memory. The references' had like inputs, and are left out with their warnings. The first steps were stopped after six on purpose, which the DFT code can call a failure.", "run_times": ["relaxations with a learned potential, and not DFT (147 atoms): 74 s on one shared H100.", "search for poses with the learned potential PET-MAD-S 1.6.0 and D3 (147 atoms): 1,467 s on 16 vCPUs (Intel Xeon).", "r²SCAN+rVV10 first steps from several poses in the DFT code, 3 runs (147 atoms): 481 to 1,986 s each on 8 vCPUs (Intel Xeon).", "r²SCAN+rVV10 relaxation, 3 runs (147 atoms): 61 to 78 s each on 8 vCPUs (AMD EPYC, Intel Xeon).", "r²SCAN+rVV10 single point, 3 runs (147 atoms): 98 to 205 s each on 16 vCPUs (AMD EPYC, Intel Xeon).", "rev-vdW-DF2 and RPBE single points (147 atoms): 72 s on 8 vCPUs (AMD EPYC).", "HSE06 single point (147 atoms): 676 s on 8 vCPUs (AMD EPYC).", "run in the DFT code that needed more memory: 367 s on 8 vCPUs (AMD EPYC).", "ωB97M-V single point (147 atoms): 920 s on 16 vCPUs (AMD EPYC)."]}